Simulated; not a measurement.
{"formula": "C7H10O5", "space_group": "P2_1", "property": "band gap", "method": {"name": "HSE06, without phonons or spin–orbit coupling, but for the values that name the coupling", "program": "dft", "known_error": "In our tests on crystals of molecules or rare-gas atoms, HSE06's gap was 2 to 4.6 eV narrower than our G₀W₀'s and 3.8 narrower than one measured band gap, though 0.3 above one edge of absorption."}, "notes": ["HSE06's band edges were sought on its k-mesh, at points where the ground state's bands lie at or near their edges, and where its own levels pointed to a narrower gap. So a place that symmetry doesn't fix is usually taken from those bands, and is only rough.", "Coordinates of k are in the reciprocal axes of the conventional cell."], "values": {"band_gap_eV": 5.96, "gap_type": "indirect, but nearly direct", "valence_top_at": "zone-boundary point k = (0.5, 0, −0.5)", "conduction_bottom_at": "near k = (0.54, 0.17, −0.32)", "least_direct_gap_eV": 5.97, "least_direct_gap_at": "zone-boundary point k = (0.5, 0, −0.5)", "band_gap_with_spin_orbit_eV": 5.96}, "structure": {"cell": {"a": 5.051, "b": 13.846, "c": 5.662, "beta": 117.93}, "sites": [["C", "2a", 0.0041, 0, 0.4096], ["C", "2a", 0.008, 0.8319, 0.3956], ["C", "2a", 0.034, 0.4728, 0.8655], ["C", "2a", 0.1671, 0.371, 0.8915], ["C", "2a", 0.1568, 0.7603, 0.0909], ["C", "2a", 0.2224, 0.0806, 0.5414], ["C", "2a", 0.2557, 0.7722, 0.3844], ["H", "2a", 0.1289, 0.2883, 0.5431], ["H", "2a", 0.1501, 0.1436, 0.4084], ["H", "2a", 0.1839, 0.522, 0.0218], ["H", "2a", 0.2153, 0.5183, 0.6053], ["H", "2a", 0.2422, 1.0073, 0.9969], ["H", "2a", 0.2908, 0.7017, 0.4799], ["H", "2a", 0.4094, 0.3725, 0.9731], ["H", "2a", 0.4034, 0.1456, 0.8858], ["H", "2a", 0.4437, 0.0579, 0.5722], ["H", "2a", 0.4669, 0.8119, 0.4773], ["O", "2a", 0.0968, 0.3089, 0.0573], ["O", "2a", 0.1175, 0.9137, 0.5669], ["O", "2a", 0.2301, 0.103, 0.7909], ["O", "2a", 0.2487, 0.967, 0.1421], ["O", "2a", 0.2733, 0.7134, -0.0173]], "relaxed_in": "r²SCAN+rVV10", "starting_structure": "a measured one from the Crystallography Open Database"}, "ground_state": {"method": "r²SCAN+rVV10", "program": "dft", "energy_above_hull_meV_per_atom": 227, "band_gap_eV": 4.63, "magnetic_order": "none"}, "notes_on_the_results": {"notes": ["At their nearest, the two edges' k-points lie 0.27 Å⁻¹ apart.", "Spin–orbit coupling doesn't change the gap in r²SCAN on this structure, and so is taken not to change HSE06's.", "The remaining notes are on the crystal's structure and ground state.", "Its volume ends 8% smaller than in the measured structure from which it began. The calculation leaves out thermal and zero-point expansion."]}, "run_times": {"this_property": ["HSE06 single point with band energies (44 atoms, 20 k-points, bands at 7 k-points): 42 s on 16 vCPUs (Intel Xeon).", "r²SCAN single point (44 atoms, 30 k-points): 29 s on 4 vCPUs (Intel Xeon).", "r²SCAN single point (44 atoms, 120 k-points): 29 s on 16 vCPUs (Intel Xeon).", "r²SCAN single point with band energies, 2 runs (44 atoms, 30 k-points): 19 s (bands at 38 k-points) and 30 s (bands at 81 k-points) on 16 vCPUs (Intel Xeon).", "r²SCAN+SOC single point with band energies (44 atoms, 30 k-points, with a search for the band edges over many further k-points): 2.7 min on 16 vCPUs (Intel Xeon).", "Together these used 78 vCPU-minutes.", "Of these, the runs added for a study of the band edges with spin–orbit coupling (methods run: r²SCAN, r²SCAN+SOC) used 66 vCPU-minutes.", "A calculation may also rest on runs that weren't added for it."]}}